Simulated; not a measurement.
{"material": "amorphous B₀.₉Al₀.₁O₁.₅ on monolayer MoS₂", "family": "amorphous insulators on monolayer channels", "design": {"channel": "MoS2", "host": "B", "guest": "Al", "share": 0.1, "nitrogen": 0}, "what": "one periodic stack of amorphous B₀.₉Al₀.₁O₁.₅ and monolayer MoS₂, with two interfaces", "formula": "Al6Mo12B52H8O91S24", "method": "A stack is periodic, with one perfect trigonal prismatic sheet of 12 formula units between the two faces of a film of the insulator. The film was melted and quenched alone by the learned potential PET-MAD, with every mass set to 25 u, and four hydrogens on each face, which extra anions balance (two H₂O in an oxide). Restraints kept it within 21 Å, the anions apart, and each hydrogen on an anion near its face. That potential, with D3's dispersion, laid the sheet on the film and set the stack's height. Then r²SCAN+rVV10 relaxed its atoms for up to about eight steps at Γ, and r²SCAN at one other k-point lined up the sheet and the film's middle by the potentials at their atoms. The insulator's edges are medians over 6 cells of the glass alone, which PET-MAD quenched and r²SCAN relaxed. They are from PBE0 with 1/ε∞ of exact exchange, in one snapshot of PET-MAD's zero-point and 300 K vibrations. The sheet is cut from the 2H crystal, as r²SCAN+rVV10 relaxes that. Its edges are the free sheet's in HSE06, each moved as spin–orbit coupling moves r²SCAN's. The code is our DFT code, but for the crystal, the spin–orbit shifts and the glass's ε∞, which are VASP's.", "check_against_measurements": {"summary": "This method failed its check, against 20 barriers for holes by photoemission on MoS₂ and WS₂ of one or more layers. A change of insulator was 1.31 eV off (root mean square), where 0.5 was allowed and predicting no change gives 1.28. The values were 1.0 eV off, and the worst, one each of TiO₂ and ZnO, 2.5 eV. Three changes of channel on silica were 0.95 eV off, against 0.57. Six conduction edges by internal photoemission were from 0.4 eV too low to 1.4 eV too high. These figures are from before hydrogen was tethered to the anions in the melt. The channel's gap, which the barrier for electrons subtracts, is unchecked, as are the density, the permittivity and the bonds.", "properties": {}}, "caveats": ["The barriers rest on the dipoles of the film's faces, which the potential and the assumed amount of hydrogen set, and the standard errors leave that out. The potential feels no long-range field, and nothing keeps a film unpolarised. So a stack's barriers are for the film's middle, between faces whose own can differ by 2 eV. An insulator that is grown on a sheet may meet it quite differently, and its screening of the sheet's gap isn't included.", "A stack has a gap if r²SCAN gives it over 0.3 eV at its one k-point. The others are averaged in, and the mean is unsound if they are the majority.", "By our own rule, a cell is partly crystallised if its cations' strongest Bragg peak is over half a perfect crystal's. Glassy ones have 0.15 to 0.4 of it, and some lie between.", "The hybrid's gaps of these glasses can miss those of real films by about 2 eV either way. Silica's is 9.9 eV against a measured 8.9 (Afanas'ev and Stesmans, 2000).", "The quick quench leaves defects in some films, such as molecules of water, or silicon with under four anions."], "this_stack": {"electron_barrier_ev": 3.505, "hole_barrier_ev": 4.439, "r2scan_gap_at_one_k_point_ev": 2.131}, "mean_of_all_stacks": {"electron_barrier_ev": 3.479, "hole_barrier_ev": 4.465, "percent_with_a_gap": 100.0}, "partly_crystallised": false, "strongest_bragg_peak_of_the_cations": 0.144, "closest_pair_across_without_hydrogen": {"atoms": "S–B", "angstrom": 2.98}, "hydrogens_on_no_anion": 0, "oxygens_with_two_or_more_hydrogens": 1, "quench_ps": 14.7, "structure_from_learned_potential": {"lattice_angstrom": [[11.0, 0.0, 0.0], [-5.5, 9.526, 0.0], [0.0, 0.0, 26.697]], "sites_fractional": [["Mo", 0.1661, 0.6679, 0.0542], ["S", 0.8327, 0.3341, 0.9955], ["S", 0.8329, 0.3351, 0.112], ["Mo", 0.3334, 0.0011, 0.0544], ["S", 1.0, 0.6683, 0.9957], ["S", 0.9987, 0.6675, 0.1122], ["Mo", 0.1655, 0.1685, 0.0543], ["S", 0.8302, 0.834, 0.9966], ["S", 0.8332, 0.8363, 0.1122], ["Mo", 0.3321, 0.5012, 0.0545], ["S", 0.9992, 0.1677, 0.9957], ["S", 0.999, 0.1686, 0.1123], ["Mo", 0.4989, 0.8347, 0.0544], ["S", 0.1665, 0.5016, 0.9958], ["S", 0.1652, 0.501, 0.1125], ["Mo", 0.4991, 0.3342, 0.054], ["S", 0.1672, 0.0022, 0.9965], ["S", 0.1662, 0.0018, 0.1124], ["Mo", 0.6649, 0.6677, 0.0545], ["S", 0.3323, 0.335, 0.996], ["S", 0.3324, 0.3347, 0.1125], ["Mo", 0.8325, 0.0022, 0.0541], ["S", 0.4981, 0.6678, 0.9964], ["S", 0.4985, 0.6679, 0.1127], ["Mo", 0.6659, 0.1677, 0.054], ["S", 0.3327, 0.8346, 0.9961], ["S", 0.3321, 0.8345, 0.1124], ["Mo", 0.8334, 0.5011, 0.0536], ["S", 0.4992, 0.1673, 0.9958], ["S", 0.4998, 0.1682, 0.1125], ["Mo", 0.9991, 0.8345, 0.0542], ["S", 0.6659, 0.5018, 0.9957], ["S", 0.6677, 0.5013, 0.1118], ["Mo", 0.9993, 0.3343, 0.0539], ["S", 0.6655, 0.001, 0.9959], ["S", 0.6664, 0.0022, 0.1125], ["O", 0.478, 0.2659, 0.5367], ["O", 0.5054, 0.1912, 0.3466], ["O", 0.1052, 0.3673, 0.6459], ["O", 0.9497, 0.1559, 0.8416], ["O", 0.284, 0.515, 0.5862], ["B", 0.3058, 0.8752, 0.357], ["O", 0.5878, 0.6825, 0.8831], ["B", 0.0938, 0.223, 0.8396], ["O", 0.4707, 0.9778, 0.8603], ["O", 0.7557, 0.9064, 0.7334], ["B", 0.0682, 0.4502, 0.2834], ["B", 0.4013, 0.5165, 0.6976], ["B", 0.7356, 0.0273, 0.6079], ["O", 0.4087, 0.8921, 0.3237], ["O", 0.9928, 0.3059, 0.2905], ["O", 0.2064, 0.5202, 0.2745], ["Al", 0.3545, 0.5095, 0.2892], ["O", 0.3539, 0.173, 0.4603], ["B", 0.1528, 0.3128, 0.6824], ["O", 0.0168, 0.2942, 0.527], ["O", 0.5293, 0.6415, 0.5708], ["O", 0.9859, 0.5135, 0.2853], ["O", 0.3804, 0.1535, 0.6127], ["O", 0.0359, 0.0491, 0.6012], ["O", 0.8234, 0.0924, 0.4552], ["O", 0.0295, 0.6825, 0.551], ["O", 0.2309, 0.0647, 0.2994], ["O", 0.3193, 0.191, 0.7818], ["B", 0.0686, 0.4047, 0.4963], ["B", 0.6608, 0.5146, 0.4687], ["O", 0.5622, 0.4608, 0.2198], ["B", 0.6143, 0.5906, 0.746], ["B", 0.8831, 0.7064, 0.4307], ["O", 0.6581, 0.2917, 0.7491], ["O", 0.3596, 0.1555, 0.6986], ["O", 0.5091, 0.8285, 0.8079], ["B", 0.5421, 0.5503, 0.8654], ["O", 0.7893, 0.9892, 0.6523], ["O", 0.7718, 0.5757, 0.4368], ["B", 0.4393, 0.8666, 0.2773], ["B", 0.6694, 0.311, 0.8003], ["O", 0.6377, 0.5762, 0.5092], ["B", 0.6331, 0.4088, 0.2447], ["O", 0.3086, 0.6005, 0.8171], ["B", 0.4814, 0.0931, 0.3852], ["O", 0.1317, 0.9704, 0.4611], ["O", 0.0803, 0.5319, 0.5994], ["O", 0.1614, 0.1484, 0.8487], ["O", 0.1497, 0.8612, 0.7346], ["O", 0.5999, 0.8418, 0.4088], ["O", 0.2326, 0.5187, 0.3775], ["B", 0.2504, 0.0629, 0.4858], ["B", 0.1567, 0.4681, 0.6105], ["O", 0.6254, 0.493, 0.8589], ["B", 0.7618, 0.5229, 0.8504], ["O", 0.0436, 0.548, 0.4071], ["O", 0.7793, 0.4356, 0.6787], ["B", 0.6979, 0.9326, 0.6942], ["B", 0.7361, 0.0851, 0.3008], ["B", 0.126, 0.4878, 0.4113], ["B", 0.6961, 0.4079, 0.7194], ["O", 0.552, 0.2827, 0.2697], ["O", 0.7582, 0.3645, 0.3244], ["O", 0.3731, 0.8716, 0.2358], ["O", 0.7769, 0.4339, 0.8183], ["B", 0.4683, 0.2745, 0.4856], ["B", 0.5859, 0.596, 0.2244], ["B", 0.3683, 0.7325, 0.7989], ["B", 0.8277, 0.035, 0.833], ["B", 0.7583, 0.8361, 0.7755], ["O", 0.4014, 0.4639, 0.8546], ["O", 0.2826, 0.7631, 0.7707], ["O", 0.8582, 0.6082, 0.6155], ["B", 0.5423, 0.7388, 0.4448], ["O", 0.1039, 0.3938, 0.4476], ["B", 0.5329, 0.9837, 0.6569], ["B", 0.999, 0.929, 0.475], ["B", 0.9403, 0.7035, 0.5802], ["O", 0.0604, 0.1798, 0.2354], ["O", 0.1872, 0.7499, 0.3589], ["B", 0.0927, 0.9919, 0.3062], ["B", 0.0719, 0.6751, 0.3883], ["O", 0.4906, 0.5867, 0.7373], ["O", 0.9612, 0.8893, 0.8974], ["B", 0.5635, 0.9459, 0.8369], ["B", 0.8998, 0.8813, 0.3173], ["O", 0.0045, 0.0017, 0.3428], ["O", 0.586, 0.1046, 0.4131], ["O", 0.987, 0.8742, 0.2796], ["Al", 0.3836, 0.2242, 0.3066], ["O", 0.8276, 0.0783, 0.267], ["O", 0.4155, 0.9922, 0.6625], ["O", 0.9771, 0.8766, 0.6872], ["O", 0.5676, 0.3783, 0.4578], ["O", 0.3622, 0.3657, 0.308], ["B", 0.0314, 0.7995, 0.705], ["B", 0.0674, 0.5809, 0.5539], ["Al", 0.9822, 0.0242, 0.6633], ["O", 0.8253, 0.9147, 0.8164], ["B", 0.2683, 0.8735, 0.7556], ["B", 0.9846, 0.9562, 0.5647], ["O", 0.7167, 0.6974, 0.7743], ["O", 0.0914, 0.5356, 0.5099], ["B", 0.3858, 0.0992, 0.6574], ["O", 0.0741, 0.1782, 0.6962], ["Al", 0.6969, 0.0357, 0.412], ["O", 0.2637, 0.0475, 0.5365], ["O", 0.8851, 0.8158, 0.4567], ["O", 0.4301, 0.6115, 0.4316], ["B", 0.2949, 0.4786, 0.8347], ["O", 0.3725, 0.0103, 0.7645], ["O", 0.9718, 0.6584, 0.6956], ["O", 0.7637, 0.796, 0.3267], ["O", 0.7182, 0.0153, 0.346], ["O", 0.9888, 0.7308, 0.3988], ["B", 0.4188, 0.5731, 0.6027], ["B", 0.9629, 0.1884, 0.2643], ["O", 0.8808, 0.6265, 0.8702], ["O", 0.5884, 0.7595, 0.4927], ["B", 0.5818, 0.6563, 0.5239], ["O", 0.5801, 0.2118, 0.8322], ["B", 0.28, 0.1515, 0.8307], ["O", 0.9814, 0.0064, 0.5147], ["O", 0.6544, 0.1402, 0.2888], ["O", 0.4535, 0.577, 0.6521], ["O", 0.4765, 0.6111, 0.2402], ["O", 0.7109, 0.7132, 0.2156], ["B", 0.3514, 0.1184, 0.7479], ["Al", 0.6203, 0.817, 0.3396], ["B", 0.3752, 0.1533, 0.5624], ["B", 0.4643, 0.0957, 0.849], ["O", 0.7959, 0.0464, 0.5649], ["O", 0.5683, 0.918, 0.6935], ["O", 0.7049, 0.0334, 0.8431], ["O", 0.3433, 0.099, 0.8607], ["O", 0.4558, 0.6371, 0.3421], ["B", 0.8716, 0.5703, 0.6626], ["B", 0.3728, 0.5875, 0.3844], ["Al", 0.8986, 0.1211, 0.5121], ["O", 0.6173, 0.0368, 0.6159], ["O", 0.5502, 0.8376, 0.277], ["B", 0.6299, 0.2448, 0.3095], ["O", 0.634, 0.4869, 0.7285], ["O", 0.9227, 0.8146, 0.5687], ["O", 0.3441, 0.982, 0.3903], ["O", 0.1616, 0.364, 0.8324], ["O", 0.2771, 0.4006, 0.7071], ["B", 0.8431, 0.4502, 0.2873], ["O", 0.776, 0.4775, 0.2476], ["H", 0.404, 0.8522, 0.2046], ["H", 0.791, 0.6996, 0.2155], ["H", 0.0249, 0.0874, 0.2214], ["H", 0.5269, 0.748, 0.2543], ["H", 0.0034, 0.9462, 0.868], ["H", 0.0373, 0.9219, 0.9211], ["H", 0.6882, 0.7367, 0.8875], ["H", 0.8887, 0.7124, 0.8839]]}, "structure_after_r2scan": {"lattice_angstrom": [[11.0, 0.0, 0.0], [-5.5, 9.526, 0.0], [0.0, 0.0, 26.697]], "sites_fractional": [["Mo", 0.1207, 0.7007, 0.0572], ["S", 0.7876, 0.3673, 0.9982], ["S", 0.7869, 0.3677, 0.1153], ["Mo", 0.2885, 0.0337, 0.0572], ["S", 0.9547, 0.7013, 0.9985], ["S", 0.9531, 0.6998, 0.1156], ["Mo", 0.1204, 0.2012, 0.0575], ["S", 0.7859, 0.8668, 0.9991], ["S", 0.7866, 0.8674, 0.1158], ["Mo", 0.2868, 0.5335, 0.0574], ["S", 0.9541, 0.2007, 0.9986], ["S", 0.9536, 0.201, 0.1159], ["Mo", 0.4538, 0.8673, 0.0572], ["S", 0.1208, 0.5341, 0.9987], ["S", 0.1201, 0.5337, 0.1158], ["Mo", 0.4532, 0.3665, 0.0564], ["S", 0.1218, 0.0345, 0.9997], ["S", 0.121, 0.0337, 0.1155], ["Mo", 0.6199, 0.7009, 0.0569], ["S", 0.286, 0.3672, 0.9984], ["S", 0.2879, 0.3671, 0.1158], ["Mo", 0.7874, 0.0343, 0.0572], ["S", 0.4522, 0.7001, 0.9989], ["S", 0.4538, 0.7005, 0.1158], ["Mo", 0.6207, 0.2008, 0.0568], ["S", 0.2875, 0.8669, 0.9985], ["S", 0.2873, 0.8672, 0.1158], ["Mo", 0.7873, 0.5342, 0.0565], ["S", 0.454, 0.1998, 0.9981], ["S", 0.4547, 0.2012, 0.1155], ["Mo", 0.953, 0.8666, 0.0573], ["S", 0.6202, 0.5343, 0.9978], ["S", 0.6194, 0.5337, 0.1138], ["Mo", 0.9538, 0.3673, 0.0571], ["S", 0.6206, 0.0335, 0.9985], ["S", 0.6209, 0.0345, 0.1156], ["O", 0.4775, 0.2585, 0.5339], ["O", 0.5269, 0.1415, 0.3436], ["O", 0.1201, 0.3352, 0.6359], ["O", 0.9426, 0.2054, 0.8403], ["O", 0.3141, 0.5008, 0.585], ["B", 0.3162, 0.8336, 0.3527], ["O", 0.5838, 0.7325, 0.8891], ["B", 0.0867, 0.2666, 0.8377], ["O", 0.457, 0.0118, 0.8596], ["O", 0.7716, 0.9422, 0.7313], ["B", 0.0933, 0.3939, 0.2804], ["B", 0.4043, 0.4981, 0.6995], ["B", 0.7455, 0.0444, 0.604], ["O", 0.4232, 0.8388, 0.3241], ["O", 0.0129, 0.2492, 0.2835], ["O", 0.2327, 0.4636, 0.2736], ["Al", 0.3858, 0.4636, 0.2877], ["O", 0.3624, 0.1359, 0.4594], ["B", 0.158, 0.2993, 0.6802], ["O", 0.0374, 0.2707, 0.5224], ["O", 0.5588, 0.6027, 0.5732], ["O", 0.0134, 0.4593, 0.2853], ["O", 0.3673, 0.1803, 0.6124], ["O", 0.0297, 0.031, 0.6007], ["O", 0.8456, 0.0621, 0.4518], ["O", 0.0471, 0.6587, 0.5471], ["O", 0.2548, 0.0188, 0.2959], ["O", 0.3197, 0.2322, 0.7815], ["B", 0.0861, 0.3808, 0.4914], ["B", 0.6673, 0.4829, 0.4627], ["O", 0.5976, 0.4204, 0.2183], ["B", 0.6242, 0.6217, 0.7506], ["B", 0.888, 0.678, 0.4266], ["O", 0.6511, 0.3365, 0.7593], ["O", 0.3822, 0.2128, 0.6989], ["O", 0.5075, 0.8725, 0.8066], ["B", 0.5371, 0.6018, 0.87], ["O", 0.7982, 0.0105, 0.6493], ["O", 0.772, 0.548, 0.4283], ["B", 0.4539, 0.8096, 0.2781], ["B", 0.6605, 0.3531, 0.8108], ["O", 0.6532, 0.5426, 0.5054], ["B", 0.6634, 0.3623, 0.2428], ["O", 0.3101, 0.6399, 0.8101], ["B", 0.4971, 0.0452, 0.3832], ["O", 0.1361, 0.9387, 0.4644], ["O", 0.109, 0.5162, 0.5949], ["O", 0.1476, 0.1843, 0.844], ["O", 0.1665, 0.9022, 0.7198], ["O", 0.621, 0.8001, 0.4092], ["O", 0.2534, 0.5113, 0.3753], ["B", 0.2536, 0.0393, 0.4876], ["B", 0.1817, 0.448, 0.6053], ["O", 0.6176, 0.5419, 0.8613], ["B", 0.7549, 0.5709, 0.8567], ["O", 0.0568, 0.5281, 0.4043], ["O", 0.7909, 0.4485, 0.6875], ["B", 0.7149, 0.973, 0.6932], ["B", 0.7523, 0.0318, 0.2978], ["B", 0.1423, 0.4712, 0.4077], ["B", 0.7148, 0.4498, 0.7275], ["O", 0.5779, 0.2359, 0.267], ["O", 0.7827, 0.307, 0.3223], ["O", 0.3801, 0.8018, 0.2371], ["O", 0.7701, 0.4721, 0.8302], ["B", 0.4732, 0.2482, 0.4825], ["B", 0.6234, 0.5557, 0.2253], ["B", 0.3694, 0.7743, 0.7947], ["B", 0.8198, 0.0837, 0.8329], ["B", 0.7528, 0.8781, 0.7775], ["O", 0.3957, 0.5159, 0.8601], ["O", 0.2873, 0.8047, 0.7643], ["O", 0.8831, 0.582, 0.6142], ["B", 0.5549, 0.6989, 0.4455], ["O", 0.1189, 0.3718, 0.4424], ["B", 0.5612, 0.0385, 0.6558], ["B", 0.0017, 0.8951, 0.4766], ["B", 0.9636, 0.6802, 0.5793], ["O", 0.0689, 0.1132, 0.2286], ["O", 0.1859, 0.7221, 0.3501], ["B", 0.1165, 0.9479, 0.304], ["B", 0.0791, 0.6508, 0.3831], ["O", 0.4851, 0.5663, 0.7407], ["O", 0.9399, 0.942, 0.9003], ["B", 0.5557, 0.9885, 0.8363], ["B", 0.9254, 0.8392, 0.3179], ["O", 0.0312, 0.9669, 0.3395], ["O", 0.5981, 0.0547, 0.4128], ["O", 0.0092, 0.8238, 0.2808], ["Al", 0.4089, 0.1769, 0.3034], ["O", 0.8421, 0.0202, 0.2648], ["O", 0.4539, 0.0617, 0.6628], ["O", 0.952, 0.8614, 0.6858], ["O", 0.5733, 0.3456, 0.4525], ["O", 0.3927, 0.3207, 0.307], ["B", 0.0362, 0.8108, 0.6994], ["B", 0.0882, 0.5594, 0.5497], ["Al", 0.9764, 0.0182, 0.6626], ["O", 0.8163, 0.9627, 0.8172], ["B", 0.2751, 0.9153, 0.7487], ["B", 0.9931, 0.9334, 0.5662], ["O", 0.6898, 0.7378, 0.7811], ["O", 0.1091, 0.5117, 0.5056], ["B", 0.403, 0.1518, 0.6577], ["O", 0.08, 0.1673, 0.6971], ["Al", 0.7156, 0.9948, 0.4099], ["O", 0.2597, 0.045, 0.5394], ["O", 0.8905, 0.782, 0.4567], ["O", 0.4432, 0.573, 0.4312], ["B", 0.2933, 0.5232, 0.8341], ["O", 0.3698, 0.051, 0.7627], ["O", 0.9971, 0.6724, 0.6927], ["O", 0.7905, 0.7548, 0.3303], ["O", 0.7377, 0.9708, 0.3448], ["O", 0.997, 0.7067, 0.3958], ["B", 0.4448, 0.5443, 0.6041], ["B", 0.9774, 0.1282, 0.2588], ["O", 0.8734, 0.6815, 0.8737], ["O", 0.5926, 0.7195, 0.4946], ["B", 0.5983, 0.6198, 0.5243], ["O", 0.5649, 0.2531, 0.8408], ["B", 0.2678, 0.1854, 0.829], ["O", 0.9783, 0.9711, 0.5156], ["O", 0.6695, 0.0848, 0.2846], ["O", 0.4715, 0.5413, 0.654], ["O", 0.5114, 0.569, 0.2403], ["O", 0.7496, 0.6738, 0.2202], ["B", 0.3589, 0.1654, 0.7476], ["Al", 0.644, 0.7721, 0.3403], ["B", 0.3697, 0.1598, 0.5625], ["B", 0.4488, 0.1304, 0.8523], ["O", 0.7948, 0.042, 0.5602], ["O", 0.5929, 0.9746, 0.6942], ["O", 0.6964, 0.0819, 0.8426], ["O", 0.3227, 0.127, 0.8601], ["O", 0.4779, 0.5902, 0.3422], ["B", 0.8903, 0.5709, 0.6647], ["B", 0.3902, 0.5547, 0.3833], ["Al", 0.9109, 0.0978, 0.5102], ["O", 0.6371, 0.0708, 0.6124], ["O", 0.5706, 0.7893, 0.2782], ["B", 0.6514, 0.1924, 0.3062], ["O", 0.7012, 0.5654, 0.7339], ["O", 0.9523, 0.7964, 0.5723], ["O", 0.358, 0.9382, 0.3873], ["O", 0.1607, 0.4076, 0.8315], ["O", 0.2685, 0.4017, 0.7075], ["B", 0.8699, 0.3953, 0.2859], ["O", 0.8058, 0.4258, 0.2464], ["H", 0.4093, 0.7778, 0.2062], ["H", 0.8301, 0.6607, 0.2181], ["H", 0.0282, 0.02, 0.2147], ["H", 0.5539, 0.701, 0.2547], ["H", 0.9969, 0.002, 0.8731], ["H", 0.0063, 0.9655, 0.9275], ["H", 0.6843, 0.7876, 0.8935], ["H", 0.8793, 0.7681, 0.8857]]}, "definitions": "The barrier for holes is the channel's valence edge less the insulator's, and that for electrons is the insulator's conduction edge less the channel's. By our own rule, the glass's valence edge passes over one filled level for every 20 anions, which in oxides usually puts it 0.2 to 0.7 eV under the highest, and with nitrogen can put it further. Its conduction edge passes over up to as many empty levels that are spread over fewer than ten atoms.", "run_times": ["r²SCAN and HSE06 on the channel in our DFT code, 2 runs (3 to 12 atoms): 8 to 30 s each on 16 vCPUs (AMD EPYC, Intel Xeon).", "melt, quench and vibrations of the glass with PET-MAD, 6 runs (130 atoms): 1,109 to 1,446 s each on 4 vCPUs (Intel Xeon).", "r²SCAN relaxation of the glass in our DFT code, 6 runs (130 atoms): 233 to 2,054 s each on 16 vCPUs (AMD EPYC, Intel Xeon).", "levels of the glass in our DFT code, once with HSE06 and twice with dielectric-dependent PBE0, 6 runs (130 atoms): 219 to 491 s each on 16 vCPUs (AMD EPYC, Intel Xeon).", "melt and quench of the film with PET-MAD, 16 runs (157 atoms): 1,131 to 3,409 s each on 4 vCPUs (AMD EPYC, Intel Xeon).", "relaxation of the sheet on the film with PET-MAD and D3, 16 runs (193 atoms): 556 to 1,298 s each on 4 vCPUs (AMD EPYC).", "r²SCAN+rVV10 relaxation of the stack in our DFT code, 16 runs (193 atoms): 62 to 158 s each on 16 vCPUs (AMD EPYC, Intel Xeon)."]}